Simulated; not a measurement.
{"material": "amorphous Ge₃₄Ga₂₄Se₄₂", "nominal_atomic_percent": {"Ga": 24.0, "Ge": 34.0, "Se": 42.0}, "how_its_cells_were_made": "A learned potential (a NEP) cooled 6 melts of about 100 atoms (starting temperature 1200 K) at 0.7 K/ps, under 0.3 GPa, and another, PET-MAD, annealed them. VASP, in r²SCAN+rVV10 without spin, then relaxed each glass's atoms and volume at 0 K. The melts were cooled under a load, which was chosen to bring six trial glasses near their measured densities. So fast a quench leaves more disorder than a real glass has, and the composition may really crystallise or unmix.", "cells": 6, "density": {"method": "The volume that VASP's r²SCAN+rVV10 gave after the learned potential's quench.", "known_error": "It was about 4% under the measured density in 32 chalcogenide glasses and films.", "g_per_cm3": 4.94}, "thermal_conductivity": {"method": "Calculated by the harmonic theory of Allen and Feldman, in r²SCAN+rVV10 without spin, by our plane-wave PAW DFT code. That relaxed each cell's atoms again at its volume, to 0.003 eV/Å, and found its force constants by perturbation theory, at 420 eV and Γ. They were interpolated to 4×4×4 wavevectors, with the long-ranged forces of the Born charges. Those forces are left out in cells 1, 2 and 3, and the levels there are smeared by 0.05 eV. A mode's diffusivity sums its couplings to the others by the heat flux, and we gave that sum's delta function a Gaussian's standard deviation of 0.49 to 0.52 meV, which is four spacings of the lower half of the modes. The modes have Bose–Einstein statistics, and the structure is frozen at every temperature. Anharmonicity, the long free paths of sound waves, any electrons' heat and a film's interfaces are left out.", "known_error": "It usually reads low, and it failed its check on changes. For about 35 chalcogenide glasses and films at room temperature, it gave a median of about 0.75 of the measured value, and 0.6 to 1.15 for eight in ten. Most bulk selenides read about 0.7, as did Ge₂Sb₂Te₅, the best-measured film, while one laboratory's films and two Te-rich glasses mostly read high. It followed the changes among bulk Ge–Ga–Se glasses, but among like tellurides it did worse than assuming none. Other temperatures are unchecked, and many such glasses soften or crystallise below 600 K.", "numerical_tests": "In tests on about ten chalcogenide cells, another k-point moved the value at 300 K by up to 4%, and the recommended 500 eV by about 1% at most. Leaving out the Born charges' forces lowered it by 2 to 6%. VASP's force constants, with our own sum, gave 7% more in one cell. Twice the atoms moved GeSe₂'s by −1 ± 3%.", "at_300_k_w_per_m_k": 0.258, "its_standard_error_over_the_cells": 0.003, "by_cell_at_300_k_w_per_m_k": {"1": 0.252, "2": 0.261, "3": 0.261, "4": 0.253, "5": 0.252, "6": 0.268}, "thermal_diffusivity_at_300_k_mm2_per_s": 0.165, "by_temperature_w_per_m_k": {"100 K": 0.219, "150 K": 0.241, "200 K": 0.25, "250 K": 0.255, "300 K": 0.258, "400 K": 0.261, "500 K": 0.262, "600 K": 0.263}, "notes_on_the_results": {"cautions": ["Cell 1: Its response to a field was very uneven, or off by over 10% by the program's estimate, so it was run again without the field.", "Cell 2: Its response to a field was very uneven, or off by over 10% by the program's estimate, so it was run again without the field."]}}, "minimum_thermal_conductivity": {"method": "Cahill and Pohl's formula, for comparison, with the speeds of sound from Voigt's averages of VASP's r²SCAN+rVV10 elastic constants. For those a learned potential proposed how the ions follow a strain.", "known_error": "It reads high. For about 35 chalcogenides, the value at 300 K was a median 1.3 times the measured one, and 1.1 to 2.1 for eight in ten. Such cells' Young's moduli average about 14% under the measured ones, so the speeds are probably a little low.", "longitudinal_and_transverse_speeds_km_per_s": [3.5, 1.99], "at_300_k_w_per_m_k": 0.47, "at_high_temperature_w_per_m_k": 0.49}, "thermodynamics": {"method": "Our harmonic sums over the same r²SCAN+rVV10 modes of our DFT code, at constant volume.", "known_error": "They weren't checked against measurements. They leave out anharmonicity, expansion, the glass transition and the configurational entropy.", "heat_capacity_j_per_g_k": {"100 K": 0.223, "150 K": 0.272, "200 K": 0.296, "250 K": 0.309, "300 K": 0.316, "400 K": 0.324, "500 K": 0.328, "600 K": 0.33}, "vibrational_entropy_at_300_k_j_per_k_and_mole_of_atoms": 37.4, "zero_point_energy_mev_per_atom": 28.7}, "vibrations": {"method": "Our sums over the same harmonic r²SCAN+rVV10 modes and Allen–Feldman diffusivities of our DFT code, with the cells pooled. A participation ratio is 1 where all atoms share a mode's energy equally.", "known_error": "They weren't checked against measurements. In four cells of various glasses, VASP's wavenumbers agreed within about 5 cm⁻¹ (root mean square). So small a cell describes the lowest band poorly, and overstates a localised mode's participation ratio.", "columns": ["per cent of the modes", "their mean diffusivity in mm²/s", "per cent of the conductivity at 300 K", "their mean participation ratio at Γ", "per cent of the infrared intensity at Γ, by the Born charges of cells 4, 5 and 6"], "by_wavenumber_per_cm": {"0 to 20": [0.5, 1.476, 4.8, 0.07, 0.1], "20 to 40": [3.7, 0.489, 11.7, 0.39, 0.6], "40 to 60": [8.4, 0.321, 17.2, 0.48, 1.9], "60 to 80": [11.7, 0.269, 19.9, 0.54, 2.6], "80 to 100": [11.4, 0.211, 15.2, 0.54, 3.2], "100 to 120": [7.8, 0.146, 7.1, 0.43, 3.8], "120 to 140": [3.7, 0.125, 2.9, 0.34, 4.3], "140 to 160": [4.7, 0.116, 3.4, 0.32, 6.2], "160 to 180": [6.1, 0.105, 3.9, 0.33, 8.0], "180 to 200": [7.6, 0.087, 3.9, 0.33, 14.0], "200 to 220": [7.4, 0.077, 3.4, 0.33, 15.6], "220 to 240": [7.5, 0.065, 2.8, 0.31, 13.2], "240 to 260": [7.9, 0.051, 2.3, 0.26, 12.6], "260 to 280": [6.5, 0.032, 1.2, 0.18, 8.8], "280 to 300": [3.9, 0.017, 0.4, 0.1, 3.7], "300 to 320": [1.0, 0.005, 0.0, 0.05, 0.9], "320 to 340": [0.1, 0.001, 0.0, 0.03, 0.2]}}, "dielectric_response": {"method": "Perturbation theory in r²SCAN+rVV10 by our DFT code, on one shifted k-point, with the ions' part from the harmonic modes at Γ. One soft mode can dominate that part in a cell, so these are medians over cells 4, 5 and 6.", "known_error": "These weren't checked against measurements, and defect levels in a quenched cell's gap can inflate them. In 99 chalcogenide cells the electronic constant was a median 6% above that of a method in VASP, and the static one 9%. In cells 4, 5 and 6, the program warned that the k-points may be too few for this response.", "electronic_dielectric_constant": 11.8, "static_dielectric_constant": 17.9, "mean_born_charges_e": {"Ga": 2.48, "Ge": 0.83, "Se": -2.08}}, "run_times": ["r²SCAN+rVV10 relaxation, perturbation theory with a field and Allen–Feldman sums in our DFT code, 5 runs (100 atoms): 2,775 to 3,193 s each on 16 vCPUs (AMD EPYC).", "r²SCAN+rVV10 relaxation, perturbation theory and Allen–Feldman sums in our DFT code, 3 runs (100 atoms): 2,474 to 2,942 s each on 16 vCPUs (AMD EPYC)."]}